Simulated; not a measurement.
{"formula": "Sc2Co3Zn", "space_group": "R-3m", "property": "Bader charges", "method": {"name": "r²SCAN, with Bader's analysis of the density", "program": "our DFT code", "known_error": "In our tests on over 100 crystals, our DFT code's and VASP's mean charges of an element differed by 0.01 e in the median, and by about 0.3 e at most, in perchlorates, where our DFT code's match a calculation with all the electrons."}, "notes": ["A Bader charge is not an oxidation state: in a salt it's usually smaller, and in an alloy it also counts how the atoms share the space.", "Our own script averages the atoms' charges, and gives any maximum of the density on a bond between two like atoms of a non-metal or metalloid to those atoms.", "Electrons between the atoms, as in an electride, count as an atom's unless the density has a maximum there.", "The remaining notes are on the crystal's structure and ground state.", "r²SCAN puts the magnetic metals Cr, Fe and Co too low in energy beside many of their compounds, so one that has been made can seem unstable, most of all where that element is among its competing phases.", "r²SCAN can give a metal moments that are too large, or that the real one lacks, and can choose the wrong order."], "values": {"mean_charges_e": {"Sc": 1.47, "Co": -0.78, "Zn": -0.61}, "mean_basin_volumes_Å3": {"Sc": 11.2, "Co": 16.2, "Zn": 16.0}}, "structure": {"cell": {"a": 4.892, "c": 12.585}, "sites": [["Sc", "6c", 0, 0, 0.3825], ["Co", "9d", 0.5, 0, 0.5], ["Zn", "3a", 0, 0, 0]], "relaxed_in": "r²SCAN", "starting_structure": "a calculated one from the Alexandria database"}, "ground_state": {"method": "r²SCAN", "program": "our DFT code", "energy_above_hull_meV_per_atom": 9, "magnetic_order": "ferromagnetic"}, "run_times": {"this_property": ["Our DFT code, r²SCAN single point with Bader charges (6 atoms, 1,024 k-points, spin-polarised): 92 s on 4 vCPUs (Intel Xeon)."]}}